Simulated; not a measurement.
{"film": "amorphous In–Ga–Zn oxide (In:Ga:Zn = 4:1:1)", "defect": "one added H", "series": "Added H atoms in amorphous In–Ga–Zn oxide (In:Ga:Zn = 4:1:1), from site to site", "method": "Plane-wave PAW DFT in our DFT code, at the one k-point (¼, ¼, ¼) and at the film's own fixed lattice. r²SCAN found the structures, with the middle of a smooth cutoff at 330 eV in the searches and then at 540 eV. HSE06, DD-PBE0 and HISS are single points at those structures, at 510 eV. DD-PBE0 has 1/ε∞ = 0.257 of exact exchange, by the film's calculated ε∞, and HISS is a double range-separated hybrid. An even number of electrons was relaxed without spin, and then tested for a lower magnetic state in r²SCAN, but in the hybrids only at saddles with a narrow gap. \"HSE06, relaxed\" is no single point, but has each structure converged again in HSE06. At each charge DFT relaxed starting structures about the site, and for a full shell that stayed there a learned potential proposed more. The lowest form at the site was taken, which needn't be the lowest in the cell. Where hops were searched, it then settled, step by step, into any lower minimum that it reaches with its electrons kept, either over less than 0.2 eV or, if that minimum is no hop away, by a way no higher than its lowest hop. Values are for the settled form unless they say otherwise. H was searched throughout one sphere, of radius 3.5 Å about an O, so its forms lie at different places. At +1 it's a hydroxyl. At −1 it was searched as H⁻ on metal, and separately as a hydroxyl beside two electrons that metals trap within 4.2 Å of the H, and a level takes the lower of those in each method unless it says otherwise. That second search mostly began by drawing two metals together as the O between them made way. It had no learned potential, hops or settling, so how fast its form arises is unknown, and charge 0 wasn't started from it. A formation energy has the Fermi level at the conduction edge, counts O from ½O₂ and H from ½H₂ at rest, and has Kumagai and Oba's correction for a charge's images. A level (q/q′) is the Fermi level at which those charges tie. Levels are counted from the same method's conduction edge in the perfect cell, with its atoms at rest, so a negative one is in the gap and a positive one in the band. That edge is at Γ, from a 2×2×2 mesh. Electrons that spread over more than a quarter of the atoms are the band's, and give no value. Atoms' shares and charges, lengths and harmonic wavenumbers are r²SCAN's. A free energy adds the ideal gas and three modes for each atom that comes or goes, and no other change in the film's vibrations or edges. To see whether the glass itself had relaxed, each full shell's form was undone, with any missing O put back in the best of up to 25 holes. A form one hop away wasn't, and may include such a gain. It's the end of one of the lowest few hops, and others may end lower. In, Ga and Zn count as bonded to O within 2.65, 2.35 and 2.5 Å, and to H within 2.45, 2.2 and 2.25. A bond to O is broken or made if it passes that by 0.15 Å on both sides. Coordinates are in Å from the O, the vacant site, the H or the middle of two H.", "film's_making": "The film is modelled by 7 cubic, periodic and stoichiometric cells of 174 atoms, with no surface and no hydrogen of their own. A learned potential cooled each from a melt, at 10 K/ps from 1,900 to 700 K, at no pressure. 1 more of this film's cells was dropped for beginning to crystallise. r²SCAN relaxed the cells to zero pressure, though a cube keeps a shear stress of about 1 GPa, and aged them: it put a vacancy (neutral, and +2) or a proton at each O, or a hydride beside each metal atom, relaxed, undid that and relaxed again, and kept any form that was over 0.04 eV lower with no O–O or metal–metal bond. A wider search can still find lower ones. A sputtered or ALD film isn't made so, and its structure may differ.", "known_errors": "At 34 sites r²SCAN's search was repeated with twice the effort and another seed. Of their 60 forms, 49 kept their energy within 0.05 eV. Seven came out lower, by up to 0.4 eV (about 30% of r²SCAN's gap), and four higher, by up to 0.75. Forms in five compositions were relaxed again in cells eight times as large, in r²SCAN at the lower cutoff and with no new search. Some bare vacancies then gave their electrons to the band, and fell by 0.4 to 1.5 eV (30% of r²SCAN's gap or more), so the small cell can hold forms that a film wouldn't. They were all three neutral ones whose filled level lay within 0.3 eV of the conduction edge, three of 13 from there to 0.7, and seven of nine at +1 within 0.6, but none of 13 deeper forms. With electrons kept at the defect, 39 levels moved by 0.05 eV (root mean square; 4% of that gap), and 81 formation energies by 0.06, but 20 others, in which more than five atoms move over 0.5 Å, by 0.18 (15%). At the same structures, 16 r²SCAN levels differed in VASP by 0.04 eV, and 40 formation energies by 0.07 (root mean squares; 3 and 5% of the gap). From each method's conduction edge, 29 levels lay on average 0.57 eV higher in r²SCAN than in the RPA with G₀W₀'s edge, and 0.40 higher in HSE06 (19 and 14% of G₀W₀'s gap). DD-PBE0's and HISS's differed from the RPA's by 2 and 5% of it (root mean squares), though their gaps are 17% wider. Those tests were made before the hydroxyl was searched at −1. With about twice the starts its energy stayed within 0.05 eV at 17 of 24 sites, fell at six, by up to 0.3 eV (about 25% of r²SCAN's gap), and rose at one, by 0.4. A site then also starts from the whole cell's other minima, which lowered about one in eight, by a median of 0.3 eV and up to 1.2. Others may be missed by as much. In cells eight times as large, 20 forms with two electrons trapped beside one H were relaxed again too. Five of the nine whose filled level lay over r²SCAN's conduction edge or within 0.3 eV of it gave them to the band, but none of 11 deeper ones. With their electrons kept, their levels moved by 0.05 eV (root mean square; 3% of r²SCAN's gap). With the hydroxyl, 13 r²SCAN levels differed in VASP by 0.02 eV (2% of the gap), and 11 lay on average 0.57 eV over the RPA's, HSE06's 0.36 over, DD-PBE0's 0.04 under and HISS's 0.06 over (19, 12, 1 and 2% of G₀W₀'s gap). The correction for images puts its whole charge at the H, which by a model of two point charges lowers its level by about 0.02 eV.", "lab_check": "We found no measured thermodynamic level or formation energy of this defect in an amorphous film, so those and their trends with composition are unchecked. r²SCAN and HSE06 make H a shallow donor in crystalline ZnO, In₂O₃ and β-Ga₂O₃, as H or muonium is observed to be, while DD-PBE0 and HISS put its (+1/−1) level 0.3 eV under β-Ga₂O₃'s conduction edge. In dense amorphous InGaZnO₄ each method makes the lowest H⁺ stabler than the lowest H⁻ up to the conduction edge, in all eight cells, and in HSE06 no neutral atom was stable at any of 58 sites, as measured carriers and muons imply. A hydroxyl beside two trapped electrons, which was searched after that check, is stabler than the cell's lowest H⁺ at the edge in one of them in DD-PBE0 and HISS, and in none in r²SCAN or HSE06. With no bar set, H⁻'s filled level there (at the 50 or so sites where it stood out from the valence band) was on average 27% shallower in HSE06 than a measured state that grows with H but may be OH's, and 3 to 6% deeper in HISS and DD-PBE0. Five of hydrogen's harmonic wavenumbers in crystalline ZnO and In₂O₃ were 5.3% from measured ones in r²SCAN (root mean square, with the stretches' anharmonicity taken out), which just misses our bar of 5%. HSE06's gap of amorphous InGaZnO₄ is 21% under measured ones, and DD-PBE0's and HISS's are 8 to 9% over.", "cell": {"atoms": "In48 Ga12 Zn12 O102", "side_Å": 13.18, "film's_density_g/cm³": 6.37}, "site": "cell 3, site 166, an O that was chosen at random, apart from its cell's others", "cell's_gap_eV": {"r²SCAN": 1.34, "HSE06": 2.36, "DD-PBE0": 3.12, "HISS": 3.26, "HSE06, relaxed": 2.43}, "calculated_static_permittivity_in_the_correction": 14.0, "charges": [{"charge": "+1", "starting_structures": "57, of which 15 went to another place or bonding", "hydrogen_is": "a hydroxyl", "hydrogen": [{"nearest_O_Å": 1.007, "next_O_Å": 1.66, "between_those_O_Å": 2.67, "nearest_O's_metals": "In at 2.22 Å (6 O), In at 2.28 Å (5 O), In at 2.30 Å (5 O)", "Bader_charge_e": 0.63}], "from_the_chosen_site_Å": 3.31, "film's_change": {"furthest_move": "O by 0.33 Å"}, "atoms_within_3.5_Å_xyz": "H 0.00 0.00 0.00; O -0.57 0.42 0.72; O 0.86 -0.85 -1.14; In -0.34 2.65 0.22; Ga -0.68 -1.76 -1.94; In -0.77 -1.00 2.41; O 1.28 -1.32 2.01; In -2.75 0.25 0.07; In 1.67 -2.33 0.16; O -1.99 1.84 -1.09; O -2.35 -1.45 -1.03; O 2.67 1.17 0.53; In 1.71 0.83 2.29; O -0.27 -3.18 -0.67; O 1.09 2.87 -1.21; In 2.28 -0.09 -2.41; O -0.85 -0.42 -3.26", "H's_wavenumbers_cm⁻¹": [2898, 1164, 1062], "formation_energy_eV": {"r²SCAN": -0.97, "HSE06": -0.81, "DD-PBE0": -0.48, "HISS": -0.42, "HSE06, relaxed": -0.77}, "of_which_the_images'_correction_in_r²SCAN_eV": 0.1, "to_add_for_a_free_energy_eV": {"for its H, against 0.05 bar of H₂": {"250 °C": 0.56}}}, {"charge": "0", "searched_without": "any start from the hydroxyl beside trapped electrons, which with one electron may be a form too, and the lowest", "starting_structures": "2, of which 2 gave electrons to the conduction band", "no_form": "r²SCAN found none here, and the hybrids weren't tried."}, {"charge": "−1", "searched_as": "H⁻ on metal", "starting_structures": "45, of which 3 went to another place or bonding and 15 gave electrons to the conduction band", "hydrogen_is": "H on metal", "hydrogen": [{"nearest_O_Å": 2.451, "its_metals": "Zn at 1.77 Å (4 O), In at 1.81 Å (5 O)", "Bader_charge_e": -0.46}], "from_the_chosen_site_Å": 2.43, "film's_change": {"furthest_move": "O by 1.44 Å", "move_over_0.5_Å": "4 O and 2 In", "bonds_broken": "3 In–O and 2 Zn–O", "bonds_made": "1 In–O and 1 Zn–O"}, "atoms_within_3.5_Å_xyz": "H 0.00 0.00 0.00; Zn -0.73 -1.36 -0.87; In 0.62 1.28 1.12; O 1.03 -1.11 -1.93; O -1.58 1.72 0.94; O -0.29 -2.45 0.88; O -0.94 0.79 -2.48; In -1.12 2.30 -1.13; O 0.85 -0.11 2.66; O -2.65 -0.71 -0.72; Ga -0.37 -1.48 2.44; O 2.75 0.85 0.71; O 0.74 2.87 -0.25; In 2.81 -0.30 -1.06; Ga 0.72 0.35 -3.24; In -3.14 0.21 1.16; O 2.85 -1.94 0.38", "H's_wavenumbers_cm⁻¹": [1767, 693, 599], "highest_filled_Kohn–Sham_level_with_over_8%_on_H,_where_near_or_over_the_valence_edge_eV": {"r²SCAN": -0.95, "HSE06": -1.84, "DD-PBE0": -2.59, "HISS": -2.66, "HSE06, relaxed": -1.86}, "formation_energy_eV": {"r²SCAN": 1.43, "HSE06": 1.31, "DD-PBE0": 0.97, "HISS": 0.85, "HSE06, relaxed": 1.27}, "of_which_the_images'_correction_in_r²SCAN_eV": 0.1}, {"charge": "−1", "searched_as": "a hydroxyl beside two trapped electrons", "starting_structures": "95, of which 62 gave electrons to the conduction band, 4 trapped their charge elsewhere in the film and 12 went to another place or bonding", "hydrogen_is": "a hydroxyl", "hydrogen": [{"nearest_O_Å": 0.992, "next_O_Å": 1.68, "between_those_O_Å": 2.67, "nearest_O's_metals": "Ga at 1.99 Å (5 O), In at 2.23 Å (6 O)", "Bader_charge_e": 0.61}], "trapped_electrons": {"of_the_highest_filled_level": "In with 3 O has 19% (and gains 0.60 e), In with 4 O has 17% (and gains 0.54 e)", "closest_of_those_metals": "In–In at 2.74 Å, against 3.59 in the perfect film"}, "from_the_chosen_site_Å": 1.28, "film's_change": {"furthest_move": "O by 2.53 Å", "move_over_0.5_Å": "13 O, 6 In and 2 Zn", "bonds_broken": "14 In–O and 2 Zn–O", "bonds_made": "10 In–O, 1 Ga–O and 3 Zn–O"}, "atoms_within_3.5_Å_xyz": "H 0.00 0.00 0.00; O -0.98 0.10 0.12; O 1.67 -0.21 -0.02; Ga -1.51 1.67 -0.98; O 0.15 -1.34 -2.14; O 0.08 2.52 -0.30; In -1.80 -1.45 -1.26; In 1.03 1.97 1.52; Ga 1.85 -1.48 -1.43; O -1.88 0.40 -2.46; In 2.21 -1.59 1.55; In -1.13 -1.80 2.36; O -1.66 -2.70 0.40; O 1.85 0.22 2.61", "H's_wavenumbers_cm⁻¹": [3148, 1104, 993], "trapped_electrons'_Kohn–Sham_level_eV": {"r²SCAN": -0.46, "HSE06": -1.06, "DD-PBE0": -1.76, "HISS": -1.61, "HSE06, relaxed": -1.24}, "formation_energy_eV": {"r²SCAN": 1.09, "HSE06": 0.89, "DD-PBE0": 0.55, "HISS": 0.49, "HSE06, relaxed": 0.81}, "of_which_the_images'_correction_in_r²SCAN_eV": 0.06, "relaxed_at_+1,_in_r²SCAN_at_the_lower_cutoff": {"over_the_form_given_at_+1_eV": 1.75, "film's_furthest_atom_from_its_first_place_Å": 2.13}}], "level_(+1/−1)_from_the_conduction_edge_eV": {"r²SCAN": 1.03, "HSE06": 0.85, "DD-PBE0": 0.52, "HISS": 0.46, "HSE06, relaxed": 0.79}, "that_level_with_each_form_at_−1_eV": {"searched as H⁻ on metal": {"r²SCAN": 1.2, "HSE06": 1.06, "DD-PBE0": 0.73, "HISS": 0.64, "HSE06, relaxed": 1.02}, "searched as a hydroxyl beside two trapped electrons": {"r²SCAN": 1.03, "HSE06": 0.85, "DD-PBE0": 0.52, "HISS": 0.46, "HSE06, relaxed": 0.79}}, "stable_charge_at_the_conduction_edge,_before_any_hop": {"r²SCAN": "+1", "HSE06": "+1", "DD-PBE0": "+1", "HISS": "+1", "HSE06, relaxed": "+1"}, "those_methods_agree_on_it": true, "notes": ["In the second form at −1, the film doesn't go back once the defect is undone, but in r²SCAN stays 1.99 eV over where it began."], "note_on_the_runs": "A run of rough relaxations has up to four, with the time of all and the steps of the longest.", "run_times": ["rough r²SCAN relaxations of a search, in our DFT code, 32 runs (174 to 175 atoms): 46 to 676 s each on 8 vCPUs (AMD EPYC).", "relaxations with a learned potential, and not DFT, 2 runs (175 atoms): 7 to 8 s each on one shared H100.", "r²SCAN relaxation and single point, in our DFT code, 6 runs (174 to 175 atoms): 209 to 861 s each on 8 vCPUs (AMD EPYC, Intel Xeon).", "single points in HSE06, DD-PBE0, HISS, with the search for lower states, in our DFT code, 3 runs (174 to 175 atoms): 44 to 52 s each on one H200.", "HSE06 relaxation and single point, in our DFT code, 3 runs (174 to 175 atoms): 23 to 28 s each on one H200.", "r²SCAN force constants by finite differences, in our DFT code, 3 runs (175 atoms): 344 to 909 s each on 8 vCPUs (AMD EPYC, Intel Xeon).", "the molecule H₂ in each method, in our DFT code (2 atoms): 136 s on one H200.", "rough r²SCAN relaxations of a search, in our DFT code, 26 runs (174 to 175 atoms): 145 to 3,767 s each on 4 vCPUs (AMD EPYC, Intel Xeon).", "single points in HSE06, DD-PBE0, HISS, with the search for lower states, in our DFT code (175 atoms): 59 s on one H100.", "HSE06 relaxation and single point, in our DFT code (175 atoms): 29 s on one H100.", "single points in r²SCAN, HSE06, DD-PBE0, HISS, with the search for lower states, in our DFT code (174 atoms): 149 s on one H200.", "single points in HSE06, with the search for lower states, in our DFT code (174 atoms): 43 s on one H200."]}